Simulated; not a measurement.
{"step": "BHOC(CH3)(CHC(CH3)(O))* → acac* + BH*", "abbreviations": {"acac": "acetylacetonate, C5H7O2"}, "face": "Mo(111)", "about": "Part of a network of reactions for the thermal atomic layer deposition of Mo on itself. The slab was cut from the crystal at rev-vdW-DF2's lattice (a = 3.149 Å), and is 9.7 Å thick, with its lowest 50% of atoms held. In rev-vdW-DF2 its surface energy is 8% above that of the lowest face that was tried, (110). In rev-vdW-DF2's tests of this slab with Cl, CO and an adatom, a finer k-mesh than the energies' moved an energy of adsorption by up to 0.03 eV (1.5%), a wider cell (where the site was the same) by 0.010 eV (0.6%), and more held layers by 0.06 eV (3.7%), where the percentages are of those energies' mean size.", "method": "Plane-wave PAW DFT in our DFT code. rev-vdW-DF2 made the structures and vibrations, from starts that learned potentials proposed, and r²SCAN+rVV10, optB88-vdW and RPBE are single points on those structures. optB88-vdW is close kin to rev-vdW-DF2, so their agreement shows little, and RPBE has no dispersion, so it binds large fragments too weakly. A star marks what is adsorbed. Each fragment is alone in its cell on a clean face, where a film that grows is crowded and rough. Energies are electronic, with no zero-point energy unless they say so. The slab is Mo84, with its lowest 42 atoms held, in a cell of 1.20 nm² by 27.5 Å, with a dipole correction. Its k-mesh is 2×2 shifted for structures and 3×3 shifted for energies, which are extrapolated from a Gaussian smearing of 0.2 eV. Each energy had a search for lower electronic states. rev-vdW-DF2's also tested for a magnet, and the other methods have spin only where it found one. Wavenumbers are with the slab held still, so by the reduced mass the stretch of a bond to one of its atoms is too low, by up to about half where that atom is much the lighter. Reactants and products are each at their lowest found, and apart, from runs that aren't among those timed here. Atoms count as bonded within 1.22 times the sum of their covalent radii plus 0.1 Å, and hollows of different stacking aren't told apart.", "search": "The learned potential PET-MAD began 18 scans and 40 guesses with the bonds half made, and refined the lowest, which it also tried at 24 other places. Another learned potential climbed from 32 copies of the lowest tops. DFT tried 2 of the lowest paths, and a lower one may exist. Moves between sites and conformers are taken to be faster than the step. One calculator jumped between all these structures, which is the likely cause of any warning on its trajectory's energy.", "known_errors": ["Against 15 barriers of small molecules on Ru, Rh, Ir and NiAl, derived from measurements (three are those of functionals that match molecular beams, one of them RPBE), the mean absolute error was 0.41 eV (46% of the mean size) in rev-vdW-DF2, 0.50 (55%) in r²SCAN+rVV10, 0.35 (39%) in optB88-vdW and 0.16 (18%) in RPBE. On average rev-vdW-DF2 put the 7 from the gas 0.56 eV (77%) too low, the 5 splittings on the surface 0.29 eV (31%) too low and the 3 recombinations 0.28 eV (22%) too high. In rev-vdW-DF2, 29 differences between them of over 0.2 eV (0.87 on average) were 58% off, and 86% had the right sign. So rev-vdW-DF2 missed our pass mark (0.2 eV and 25%, with differences under 50% off and 85% right in sign). RPBE met it. Trends between faces are barely tested. No measured case had a halogen, a precursor or a large ligand, or was on Mo or a silicide.", "A random 162 steps were searched again on PET-MAD alone, about three times as hard and from another seed. In rev-vdW-DF2 its top was over 0.1 eV lower (about 14% of a typical barrier) in 24, and that much higher in 11. Only 10 of the lower ones were converged saddles that lead to the products, and those were at most 0.5 eV lower.", "As a test of the program alone, VASP made r²SCAN+rVV10 single points on the same structures for 1099 steps of smaller fragments without spin. Its barriers differed from our DFT code's by a mean 0.004 eV (0.6% of their mean size), and by at most 0.03."], "outcome": "The top is a saddle that was converged on DFT's forces, with a negative curvature along its mode. DFT relaxations from its two sides gave the structures before and after it. Those could stop at 0.05 eV/Å, so either may be a shelf and no true minimum.", "top_above_the_reactants_eV": {"rev-vdW-DF2": 0.69, "r²SCAN+rVV10": 0.74, "optB88-vdW": 0.67, "RPBE": 0.6, "range": "0.14 eV, 21% of their mean size (0.07 eV without RPBE)"}, "reaction_energy_eV": {"rev-vdW-DF2": -0.23, "r²SCAN+rVV10": -0.28, "optB88-vdW": -0.26, "RPBE": -0.29, "range": "0.06 eV, 23% of their mean size (0.05 eV without RPBE)", "signs": "agree"}, "rates": {"about": "By transition-state theory, at kT/h over the highest in free energy of the top and the two sides, with no tunnelling, diffusion or count of equivalent paths. Where two fragments meet, a constant is per site, and is to be multiplied by both coverages. The adsorbate's atoms vibrate harmonically on a rigid slab, with imaginary modes and those under 50 cm⁻¹ raised to that, which understates the entropy of what is loosely bound.", "°C": [200, 300, 400], "forward": {"rev-vdW-DF2_zero_point_change_to_the_top_eV": -0.02, "rev-vdW-DF2_prefactor_over_the_top_at_300_°C_per_s": "4.4e+12", "log10_rate_constant_per_s": {"rev-vdW-DF2": [5.5, 6.8, 7.7], "r²SCAN+rVV10": [4.9, 6.3, 7.3], "optB88-vdW": [5.7, 6.9, 7.8], "RPBE": [6.5, 7.6, 8.4], "range": [1.6, 1.3, 1.1], "range_without_RPBE": [0.8, 0.6, 0.5]}}, "backward": {"rev-vdW-DF2_zero_point_change_to_the_top_eV": 0.04, "rev-vdW-DF2_prefactor_over_the_top_at_300_°C_per_s": "1.2e+12", "log10_rate_constant_per_s": {"rev-vdW-DF2": [1.9, 3.6, 4.8], "r²SCAN+rVV10": [0.8, 2.8, 4.1], "optB88-vdW": [1.8, 3.5, 4.7], "RPBE": [2.3, 4.0, 5.1], "range": [1.5, 1.2, 1.0], "range_without_RPBE": [1.1, 0.8, 0.7]}}}, "in_rev-vdW-DF2": {"apart": {"BHOC(CH3)(CHC(CH3)(O))*": "B to 4 Mo; H to 1 Mo; O to 1 Mo (×2); C to 2 Mo (×2)", "BH*": "B to 5 Mo", "acac*": "C to 2 Mo (×2); O to 2 Mo (×2); C to 1 Mo"}, "along_the_path": {"before": {"eV_against_the_top_on_the_structures_mesh": -0.69, "parting_B1–O3_Å": 1.46, "bonded": "B to 4 Mo; H to 1 Mo; O to 1 Mo (×2); C to 2 Mo (×2)"}, "top": {"eV_against_the_top_on_the_structures_mesh": 0.0, "parting_B1–O3_Å": 2.18, "bonded": "B to 4 Mo; H to 1 Mo; O to 1 Mo (×2); C to 2 Mo (×2)"}, "after": {"eV_against_the_top_on_the_structures_mesh": -0.09, "parting_B1–O3_Å": 2.77, "bonded": "B to 4 Mo; H to 1 Mo; O to 1 Mo (×2); C to 2 Mo (×2)"}}, "at_the_top": {"bonds_to_the_slab_Å": {"B1–Mo(s)": [2.17, 2.2, 2.3, 2.37], "H2–Mo(s)": [2.0], "O3–Mo(s)": [2.02], "C4–Mo(s)": [2.28, 2.53], "C9–Mo(s)": [2.45, 2.6], "O16–Mo(s)": [2.04]}, "own_bonds_Å": {"B1–H2": 1.27, "O3–C4": 1.39, "C4–C5": 1.52, "C4–C9": 1.5, "C9–C11": 1.42, "C11–C12": 1.5, "C11–O16": 1.3}, "bader_charge_e": -1.83, "bader_charges_e": {"B1": 0.02, "O3": -1.0, "C4": 0.27, "C5": 0.03, "C9": -0.26, "C11": 0.71, "C12": 0.01, "O16": -1.16}, "work_function_eV": {"clean": 4.27, "with_it": 4.01}, "d_band_centre_of_the_bonded_atoms_when_clean_eV": -0.15, "largest_move_of_a_slab_atom_Å": 0.23, "wavenumbers_cm-1": "111i 64 103 125 148 160 170 223 253 267 309 363 389 405 432 484 490 506 525 576 589 746 849 918 946 970 984 1000 1073 1097 1144 1164 1327 1344 1352 1364 1383 1411 1415 1430 2028 2862 2872 2904 2949 2982 3026 3033", "structure_Å": "B1 0.00 0.00 0.53; H2 -0.13 -0.78 1.53; O3 0.40 1.57 2.00; C4 1.57 2.28 1.78; C5 1.59 3.55 2.62; H6 2.29 4.30 2.25; H7 1.85 3.30 3.66; H8 0.58 3.99 2.61; C9 2.78 1.38 1.79; H10 2.52 0.37 2.17; C11 4.05 1.87 2.17; C12 5.07 1.03 2.87; H13 4.82 -0.03 2.88; H14 5.17 1.40 3.90; H15 6.06 1.16 2.39; O16 4.37 3.12 1.96; Mo(s) 0.81 0.05 -1.52; Mo(s) -1.84 0.55 -0.74; Mo(s) -0.06 2.34 0.19; Mo(s) -0.88 -1.94 0.08; Mo(s) 2.50 2.01 -0.56; Mo(s) 3.36 -0.46 0.04; Mo(s) 4.26 3.98 0.12"}}, "run_times": ["a search for a fragment's poses with the learned potential PET-MAD (100 atoms): 1,056 s on 16 vCPUs (AMD EPYC).", "a search for a step's saddles with the learned potential PET-MAD (100 atoms): 1,437 s on 16 vCPUs (Intel Xeon).", "rev-vdW-DF2 search for a saddle and its ends in our DFT code, with the learned potential PET-MAD choosing the steps (100 atoms): 1,615 s on 16 vCPUs (Intel Xeon).", "rev-vdW-DF2 relaxation of a slab in our DFT code (84 atoms): 71 s on 16 vCPUs (Intel Xeon).", "rev-vdW-DF2 single point on a slab in our DFT code, with a search for lower electronic states, 3 runs (84 to 100 atoms): 73 to 1,230 s each on 16 vCPUs (AMD EPYC, Intel Xeon).", "r²SCAN+rVV10 single point on a slab in our DFT code, with a search for lower electronic states, 2 runs (84 to 100 atoms): 220 to 514 s each on 16 vCPUs (AMD EPYC, Intel Xeon).", "optB88-vdW single point on a slab in our DFT code, with a search for lower electronic states, 2 runs (84 to 100 atoms): 70 to 194 s each on 16 vCPUs (AMD EPYC, Intel Xeon).", "RPBE single point on a slab in our DFT code, with a search for lower electronic states, 2 runs (84 to 100 atoms): 80 to 112 s each on 16 vCPUs (AMD EPYC).", "searches for saddles and their ends with a learned potential, and not DFT (100 atoms): 27 s on one shared H100.", "rev-vdW-DF2 force constants of an adsorbate by finite differences in our DFT code, 3 runs (100 atoms): 951 to 2,779 s each on 16 vCPUs (AMD EPYC, Intel Xeon)."]}